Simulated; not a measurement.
{"formula": "AlH3", "space_group": "R-3c", "property": "a structure, formation energy and energy above competing phases from up to four learned potentials", "method": {"name": "a look by learned potentials, starting from the crystal as relaxed in r²SCAN", "program": "UPET 0.3.1; MACE 0.3.16; ASE 3.30", "run_in": "the learned potential PET-MAD", "as_run": ["Learned potentials relaxed the crystal again, with its symmetry kept, so the structure and all values here come from their relaxations and not from DFT's. They give no moments and no gap. This is PET-MAD's structure."], "in_general": "Up to four learned potentials, and not DFT, relax the crystal, its elements and its likeliest competing phases: PET-MAD 1.6 and PET-OMATPES, which learned r²SCAN, and PET-OMat and MACE-MPA-0, which learned PBE. The first that suits it gives the values. None has dispersion or tells magnetic orders apart. For nine in ten dense, nonmagnetic crystals, volume was within 1% of r²SCAN's, and energy above competing phases within 25 meV per atom. ASE relaxes each structure, and our own scripts compare their energies. A gas is taken as a solid, with a fixed correction to r²SCAN's gas in the potentials that learned that functional."}, "notes": ["potential | learned from | space group | volume (Å³ per atom) | formation energy (eV per atom) | height above the lowest mixture (meV per atom) | height above the formula's lowest other listed structure (meV per atom)", "Fixed settings of the potentials' relaxations of a crystal and its competing phases, unless a run says otherwise: BFGS moves the atoms and the cell together, in steps of up to 0.15 Å, until the forces are under 0.003 eV/Å or ten energies in a row lie within 0.04 meV per atom. It stops after 300 steps, or fewer in a cell of over 20 atoms, and has then settled only if its energy moved by under 2 meV per atom in the last fifth of those steps."], "values": {"volume_in_a_learned_potential_at_its_own_relaxed_structure_in_Å³_per_atom": 8.53, "formation_energy_in_a_learned_potential_at_its_own_relaxed_structures_in_eV_per_atom": -0.069, "energy_above_competing_phases_in_a_learned_potential_at_its_own_relaxed_structures_in_meV_per_atom": -69}, "structure": {"cell": {"a": 4.434, "c": 11.761}, "sites": [["Al", "6b", 0, 0, 0], ["H", "18e", 0.3728, 0, 0.25]], "relaxed_in": "r²SCAN", "starting_structure": "a calculated one from the Materials Project"}, "notes_on_the_results": {"notes": ["Learned potentials relaxed the crystal again, with its symmetry kept, so the structure and all values here come from their relaxations and not from DFT's. They give no moments and no gap. This is PET-MAD's structure.", "Relaxed AlH₃: space group R-3c, 8 atoms in the primitive cell, 8.53 Å³ per atom, 1.46 g/cm³", "{\"group\": \"R-3c\", \"cell\": {\"a\": 4.477, \"c\": 11.796}, \"sites\": [[\"Al\", \"6b\", 0, 0, 0], [\"H\", \"18e\", 0.3833, 0, 0.25]]}", "Neighbours: Al has 6 H at 1.71 Å [AlH₆ octahedron]. H has 2 Al at 1.71 Å (144° apart). The shortest Al–Al distance is 3.25 Å.", "PET-MAD | r²SCAN | R-3c | 8.53 | −0.069 | −69 | −7", "PET-OMATPES | r²SCAN | R-3c | 8.29 | −0.076 | −76 | −8", "PET-OMat | PBE | R-3c | 8.74 | 0.001 | 1 | 9", "MACE-MPA-0 | PBE | R-3c | 8.94 | 0.000 | 0 | −5", "Each potential's energies are on its own scale. It relaxed the elements too, and the listed phases that were likeliest to compete: 2 other structures of this formula. In PET-MAD the energy above these competing phases is −69 meV per atom, which is the height above the mixture.", "In each potential, the lowest mixture is 75% elemental H (based on a solid in space group Cmce) and 25% elemental Al (space group Fm-3m), by atoms. In PET-MAD, PET-OMATPES and MACE-MPA-0, the formula's lowest other listed structure is AlH₃ (from the Materials Project, space group Cmcm). In PET-OMat, it is AlH₃ (from the Materials Project, space group Fd-3m).", "Relaxing the crystal took 13 steps in PET-MAD, 10 steps in PET-OMATPES (from PET-MAD's result), 12 steps in PET-OMat and 13 steps in MACE-MPA-0."]}, "run_times": {"this_calculation": ["The learned potentials MACE-MPA-0, PET-MAD, PET-OMat and PET-OMATPES, relaxation in each, 7 runs: from 16 s (1 atom) to 42 s (24 atoms) on 4 vCPUs, summing to 3.1 min."]}}